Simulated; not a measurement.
{"formula": "Li6CrH8", "space_group": "Fm-3m", "property": "Bader charges", "method": {"name": "r²SCAN, with Bader's analysis of the density", "program": "our DFT code", "known_error": "In our tests on over 100 crystals, our DFT code's and VASP's mean charges of an element differed by 0.01 e in the median, and by about 0.3 e at most, in perchlorates, where our DFT code's match a calculation with all the electrons."}, "notes": ["Sites are numbered by element in the order of the structure's list, and are given only where an element's atoms differ by 0.05 e or more.", "A Bader charge is not an oxidation state: in a salt it's usually smaller, and in an alloy it also counts how the atoms share the space.", "Our own script averages the atoms' charges, and gives any maximum of the density on a bond between two like atoms of a non-metal or metalloid to those atoms.", "Electrons between the atoms, as in an electride, count as an atom's unless the density has a maximum there.", "The remaining notes are on the crystal's structure and ground state.", "r²SCAN can give a metal moments that are too large, or that the real one lacks, and can choose the wrong order.", "r²SCAN puts the magnetic metals Cr, Fe and Co too low in energy beside many of their compounds, so this crystal's energy above the hull may be too high."], "values": {"mean_charges_e": {"Li": 0.88, "Cr": 1.03, "H": -0.78}, "charges_of_unlike_sites_e": {"H1": -0.88, "H2": -0.75}, "mean_basin_volumes_Å3": {"Li": 3.5, "Cr": 11.8, "H": 12.4}}, "structure": {"cell": {"a": 8.092}, "sites": [["Li", "24d", 0, 0.25, 0.25], ["Cr", "4a", 0, 0, 0], ["H", "8c", 0.25, 0.25, 0.25], ["H", "24e", 0.2255, 0, 0]], "relaxed_in": "r²SCAN", "starting_structure": "a calculated one, made by putting other elements into a structure from the Materials Project or the Crystallography Open Database and relaxing it with the learned potential PET-OMat"}, "ground_state": {"method": "r²SCAN", "program": "our DFT code", "energy_above_hull_meV_per_atom": 41, "magnetic_order": "ferromagnetic"}, "notes_on_the_results": {"notes": ["The remaining notes are on the crystal's structure and ground state.", "The ground state's Fermi level lies about 1.2 eV above a gap of about 1.7 eV, with 1 electron between them for every 15 atoms."]}, "run_times": {"this_property": ["Our DFT code, r²SCAN single point with Bader charges (15 atoms, 9×9×9 k-mesh, spin-polarised): 31 s on 4 vCPUs (AMD EPYC)."]}}